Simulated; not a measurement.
{"formula": "C4H7N5O", "space_group": "P-1", "property": "effective masses", "method": {"name": "r²SCAN+rVV10 without spin–orbit coupling or phonons, as the bare bands' conductivity masses, averaged over each edge's carriers at 300 K", "program": "The DFT code and BoltzTraP2 26.3.1"}, "notes": ["A carrier's mass is the harmonic mean over directions.", "The distance to the next band is the least at one k-point, among the states within 0.1 eV of the edge.", "Coordinates of k are in the reciprocal axes of the conventional cell.", "The remaining notes are on the crystal's structure and ground state.", "In a crystal of molecules, the gap in r²SCAN+rVV10 was typically 35 to 45% narrower than by G₀W₀ in our tests."], "caution": "Some of these results are doubtful; see the notes after them.", "values": {"electron_mass_mₑ": 2.2, "electron_masses_by_direction_mₑ": {"at 14° from [1−10]": 1.4, "at 10° from [101]": 2.5, "at 13° from [11−1]": 4.4}, "electron_density_of_states_mass_mₑ": 2.4, "effective_density_of_conduction_states_at_300_K_per_cm3": 9.3e+19, "conduction_bottom_at": "zone-boundary point k = (0.5, 0.5, 0)", "distance_to_the_next_conduction_band_eV": 0.31, "hole_mass_mₑ": 3.8, "hole_masses_by_direction_mₑ": {"at 11° from a": 1.8, "at 8° from c": 4.9, "at 3° from the normal to the ac plane": 28}, "hole_density_of_states_mass_mₑ": 4.3, "effective_density_of_valence_states_at_300_K_per_cm3": 2.2e+20, "valence_top_at": "zone-boundary point k = (0, 0.5, 0.5)", "distance_to_the_next_valence_band_eV": 0.14}, "structure": {"cell": {"a": 5.119, "b": 7.58, "c": 8.38, "alpha": 67.45, "beta": 86.64, "gamma": 71.29}, "sites": [["C", "2i", 0.0284, 0.1299, 0.1244], ["C", "2i", 0.1089, 0.215, 0.4998], ["C", "2i", 0.2201, 0.6877, 0.9127], ["C", "2i", 0.2299, 0.7797, 0.3415], ["H", "2i", 0.1902, 0.5663, 0.0267], ["H", "2i", 0.2368, 0.4289, 0.3247], ["H", "2i", 0.2525, 0.6424, 0.8024], ["H", "2i", 0.4026, 0.7223, 0.9354], ["H", "2i", 0.3868, 0.4072, 0.6524], ["H", "2i", 0.4541, 0.1874, 0.3684], ["H", "2i", 0.4801, 0.1735, 0.8311], ["O", "2i", 0.2204, 0.1156, 0.0308], ["N", "2i", 0.03, 0.9677, 0.2747], ["N", "2i", 0.1463, 0.6634, 0.4839], ["N", "2i", 0.1922, 0.0309, 0.6207], ["N", "2i", 0.2572, 0.2812, 0.3632], ["N", "2i", 0.4649, 0.7226, 0.2705]], "relaxed_in": "r²SCAN+rVV10", "starting_structure": "a measured one from the Crystallography Open Database"}, "ground_state": {"method": "r²SCAN+rVV10", "program": "dft", "energy_above_hull_meV_per_atom": 131, "magnetic_order": "none"}, "notes_on_the_results": {"on_the_method": {"known_error": "We have no test on crystals of molecules or on bands as narrow as its holes', whose masses depend strongly on the functional, and whose real carriers often hop as small polarons."}}, "run_times": {"this_property": ["r²SCAN+rVV10 single point with band energies, 5 runs (34 atoms, 36 k-points): from 8 s (bands at 122 k-points) to 17 s (bands at 320 k-points) on 16 vCPUs (AMD EPYC), summing to 64 s.", "BoltzTraP2, band interpolation and Boltzmann transport (34 atoms, 4 bands, 390 irreducible k-points): 8 s on 4 vCPUs (AMD EPYC).", "Together these used 18 vCPU-minutes."]}}